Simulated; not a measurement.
{"material": "amorphous Sc₀.₅Si₀.₅O₁.₂₇N₀.₃₂ on GaN", "family": "amorphous insulators on GaN and silicon carbide", "design": {"channel": "GaN", "host": "Sc", "guest": "Si", "share": 0.5, "nitrogen": 0.2}, "what": "one periodic stack of amorphous Sc₀.₅Si₀.₅O₁.₂₇N₀.₃₂ and GaN(0001), with two interfaces", "formula": "Ga120Sc23H18N137O64Si23", "method": "Quenched from the melt with the learned potential PET-MAD, and partly relaxed in r²SCAN with the channel's inner planes held. The barriers use this stack's line-up, HSE06 edges for the channel, and dielectric-dependent PBE0 edges for the vibrating glass. The channel is two mirrored halves, whose backs are capped with hydrogen and face each other across a gap.", "check_against_measurements": {"summary": "Barriers for holes were compared with 18 photoemission values from three groups, mostly of simple oxides on GaN. A change of insulator within one group's values was 0.63 eV off, against 1.03 eV for predicting no change, but among the metal oxides alone it was hardly better than predicting no change. Barriers for electrons failed the same check (1.6 eV off, no better than no change), and oxynitrides, the interface's own dipole and the other properties are unchecked.", "properties": {"barrier for holes": {"bar": "missed, with an error in a change of 0.63 eV, where 0.5 was allowed and predicting no change gives 1.03", "least_change_taken_as_resolved": "0.65 eV"}}, "failed": {"barrier for electrons": "an error in a change of 1.63 eV, against a bar of 0.50 and 1.60 for predicting no change"}}, "known_limit": "Against 12 measured cases on GaN and SiC, ten of this method's conduction edges were within about 0.8 eV, as often high as low. MgO's was about 3 eV too low, and that of an oxide of Al and Ti 1.5 eV too high. So a change in the barrier for electrons between insulators was no better than predicting none.", "caveats": ["By our own rule, a cell is partly crystallised if its cations' strongest Bragg peak is over half a perfect crystal's. Glassy ones have 0.15 to 0.4 of it, and some lie between.", "The hybrid's gaps of these glasses can miss those of real films by about 2 eV either way. Silica's is 9.9 eV against a measured 8.9 (Afanas'ev and Stesmans, 2000), and MgO's barriers on GaN are 2.3 eV for holes and 0.1 for electrons, against a measured 1.2 and 2.8 (Supardan and colleagues, 2019)."], "against_photoemission": "This very pair wasn't compared. In the check's SiO₂ on GaN, the barrier for holes is within 0.1 eV of the median of 2 series of measurements (whose values span 1.2 eV). Nitrogen moves the valence edge, and this design may miss by another amount.", "quench_ps": 13.8, "partly_crystallised": false, "strongest_bragg_peak_of_the_cations": 0.252, "barriers_ev": {"electrons": 1.528, "holes": 1.185}, "r2scan_gap_at_one_k_point_ev": 2.003, "largest_force_left_ev_angstrom": 0.046, "structure_from_learned_potential": {"lattice_angstrom": [[9.567, 5.524, 0.0], [-9.567, 5.524, 0.0], [0.0, 0.0, 47.3]], "sites_fractional": [["Ga", 0.9959, 0.4996, 0.5933], ["Ga", 0.1653, 0.837, 0.5943], ["Ga", 0.001, 0.0026, 0.5944], ["Ga", 0.1657, 0.3341, 0.5914], ["Ga", 0.3287, 0.6669, 0.5923], ["Ga", 0.3316, 0.1643, 0.5947], ["Ga", 0.5003, 0.5056, 0.5924], ["Ga", 0.6654, 0.8354, 0.5912], ["Ga", 0.4997, 0.0023, 0.5954], ["Ga", 0.6691, 0.3363, 0.5936], ["Ga", 0.8351, 0.6742, 0.5927], ["Ga", 0.833, 0.1688, 0.5891], ["N", 0.1628, 0.6682, 0.5805], ["N", 0.3351, 0.0013, 0.5801], ["N", 0.1682, 0.1691, 0.5796], ["N", 0.3329, 0.5022, 0.5789], ["N", 0.4951, 0.8337, 0.5796], ["N", 0.499, 0.3352, 0.5811], ["N", 0.6654, 0.6686, 0.5787], ["N", 0.8352, 0.0019, 0.5788], ["N", 0.6643, 0.168, 0.5786], ["N", 0.8338, 0.5054, 0.5795], ["N", 0.0007, 0.8367, 0.579], ["N", 0.0007, 0.3351, 0.5783], ["Ga", 0.1658, 0.6673, 0.5387], ["Ga", 0.3339, 0.0001, 0.539], ["Ga", 0.1669, 0.1663, 0.5385], ["Ga", 0.3337, 0.5005, 0.5379], ["Ga", 0.499, 0.834, 0.5384], ["Ga", 0.4996, 0.3329, 0.539], ["Ga", 0.6668, 0.6667, 0.5378], ["Ga", 0.8345, 0.0001, 0.5378], ["Ga", 0.6651, 0.1664, 0.538], ["Ga", 0.8334, 0.5007, 0.5384], ["Ga", 0.0004, 0.8338, 0.5384], ["Ga", 0.0005, 0.334, 0.5374], ["N", 0.0, 0.5, 0.5247], ["N", 0.1667, 0.8333, 0.5247], ["N", 0.0, 0.0, 0.5247], ["N", 0.1667, 0.3333, 0.5247], ["N", 0.3333, 0.6667, 0.5247], ["N", 0.3333, 0.1667, 0.5247], ["N", 0.5, 0.5, 0.5247], ["N", 0.6667, 0.8333, 0.5247], ["N", 0.5, 0.0, 0.5247], ["N", 0.6667, 0.3333, 0.5247], ["N", 0.8333, 0.6667, 0.5247], ["N", 0.8333, 0.1667, 0.5247], ["Ga", 0.0, 0.5, 0.4834], ["Ga", 0.1667, 0.8333, 0.4834], ["Ga", 0.0, 0.0, 0.4834], ["Ga", 0.1667, 0.3333, 0.4834], ["Ga", 0.3333, 0.6667, 0.4834], ["Ga", 0.3333, 0.1667, 0.4834], ["Ga", 0.5, 0.5, 0.4834], ["Ga", 0.6667, 0.8333, 0.4834], ["Ga", 0.5, 0.0, 0.4834], ["Ga", 0.6667, 0.3333, 0.4834], ["Ga", 0.8333, 0.6667, 0.4834], ["Ga", 0.8333, 0.1667, 0.4834], ["N", 0.1667, 0.6667, 0.4698], ["N", 0.3333, 1.0, 0.4698], ["N", 0.1667, 0.1667, 0.4698], ["N", 0.3333, 0.5, 0.4698], ["N", 0.5, 0.8333, 0.4698], ["N", 0.5, 0.3333, 0.4698], ["N", 0.6667, 0.6667, 0.4698], ["N", 0.8333, 1.0, 0.4698], ["N", 0.6667, 0.1667, 0.4698], ["N", 0.8333, 0.5, 0.4698], ["N", 0.0, 0.8333, 0.4698], ["N", 1.0, 0.3333, 0.4698], ["Ga", 0.1667, 0.6667, 0.4285], ["Ga", 0.3333, 1.0, 0.4285], ["Ga", 0.1667, 0.1667, 0.4285], ["Ga", 0.3333, 0.5, 0.4285], ["Ga", 0.5, 0.8333, 0.4285], ["Ga", 0.5, 0.3333, 0.4285], ["Ga", 0.6667, 0.6667, 0.4285], ["Ga", 0.8333, 1.0, 0.4285], ["Ga", 0.6667, 0.1667, 0.4285], ["Ga", 0.8333, 0.5, 0.4285], ["Ga", 0.0, 0.8333, 0.4285], ["Ga", 1.0, 0.3333, 0.4285], ["N", 0.0, 0.5, 0.4149], ["N", 0.1667, 0.8333, 0.4149], ["N", 0.0, 0.0, 0.4149], ["N", 0.1667, 0.3333, 0.4149], ["N", 0.3333, 0.6667, 0.4149], ["N", 0.3333, 0.1667, 0.4149], ["N", 0.5, 0.5, 0.4149], ["N", 0.6667, 0.8333, 0.4149], ["N", 0.5, 0.0, 0.4149], ["N", 0.6667, 0.3333, 0.4149], ["N", 0.8333, 0.6667, 0.4149], ["N", 0.8333, 0.1667, 0.4149], ["Ga", 0.0, 0.5, 0.3736], ["Ga", 0.1667, 0.8333, 0.3736], ["Ga", 0.0, 0.0, 0.3736], ["Ga", 0.1667, 0.3333, 0.3736], ["Ga", 0.3333, 0.6667, 0.3736], ["Ga", 0.3333, 0.1667, 0.3736], ["Ga", 0.5, 0.5, 0.3736], ["Ga", 0.6667, 0.8333, 0.3736], ["Ga", 0.5, 0.0, 0.3736], ["Ga", 0.6667, 0.3333, 0.3736], ["Ga", 0.8333, 0.6667, 0.3736], ["Ga", 0.8333, 0.1667, 0.3736], ["N", 0.1667, 0.6667, 0.36], ["N", 0.3333, 1.0, 0.36], ["N", 0.1667, 0.1667, 0.36], ["N", 0.3333, 0.5, 0.36], ["N", 0.5, 0.8333, 0.36], ["N", 0.5, 0.3333, 0.36], ["N", 0.6667, 0.6667, 0.36], ["N", 0.8333, 1.0, 0.36], ["N", 0.6667, 0.1667, 0.36], ["N", 0.8333, 0.5, 0.36], ["N", 0.0, 0.8333, 0.36], ["N", 1.0, 0.3333, 0.36], ["H", 0.3333, 1.0, 0.3385], ["H", 0.1667, 0.1667, 0.3385], ["H", 0.3333, 0.5, 0.3385], ["H", 0.5, 0.8333, 0.3385], ["H", 0.6667, 0.6667, 0.3385], ["H", 0.6667, 0.1667, 0.3385], ["H", 0.8333, 0.5, 0.3385], ["H", 0.0, 0.8333, 0.3385], ["H", 1.0, 0.3333, 0.3385], ["Ga", 0.9991, 0.4933, 0.9999], ["Ga", 0.1672, 0.8317, 0.0006], ["Ga", 0.0009, 0.9984, 0.0005], ["Ga", 0.1783, 0.3539, 0.9994], ["Ga", 0.3245, 0.6455, 0.9988], ["Ga", 0.3329, 0.1662, 0.9952], ["Ga", 0.5042, 0.4937, 0.0015], ["Ga", 0.6624, 0.8271, 0.0005], ["Ga", 0.4972, 0.9922, 0.9964], ["Ga", 0.6652, 0.3269, 0.0008], ["Ga", 0.836, 0.6649, 0.9998], ["Ga", 0.831, 0.1624, 0.0044], ["N", 0.1636, 0.6633, 0.0127], ["N", 0.3335, 0.0004, 0.0118], ["N", 0.168, 0.1733, 0.0106], ["N", 0.3471, 0.4988, 0.0171], ["N", 0.4913, 0.8227, 0.0121], ["N", 0.4984, 0.3237, 0.0134], ["N", 0.6697, 0.6647, 0.0139], ["N", 0.8322, 0.994, 0.0137], ["N", 0.6597, 0.1587, 0.0145], ["N", 0.8328, 0.4955, 0.0131], ["N", 0.0022, 0.8334, 0.0144], ["N", 0.0001, 0.3302, 0.0145], ["Ga", 0.1667, 0.6664, 0.0545], ["Ga", 0.3343, 0.0011, 0.0536], ["Ga", 0.1683, 0.1689, 0.0534], ["Ga", 0.3352, 0.5003, 0.0564], ["Ga", 0.498, 0.8318, 0.0538], ["Ga", 0.499, 0.3314, 0.0546], ["Ga", 0.6668, 0.6662, 0.0549], ["Ga", 0.8333, 0.9984, 0.0553], ["Ga", 0.6642, 0.1652, 0.0552], ["Ga", 0.8334, 0.4995, 0.0546], ["Ga", 0.0004, 0.8332, 0.0552], ["Ga", 0.0011, 0.3337, 0.0554], ["N", 0.0, 0.5, 0.0684], ["N", 0.1667, 0.8333, 0.0684], ["N", 0.0, 0.0, 0.0684], ["N", 0.1667, 0.3333, 0.0684], ["N", 0.3333, 0.6667, 0.0684], ["N", 0.3333, 0.1667, 0.0684], ["N", 0.5, 0.5, 0.0684], ["N", 0.6667, 0.8333, 0.0684], ["N", 0.5, 0.0, 0.0684], ["N", 0.6667, 0.3333, 0.0684], ["N", 0.8333, 0.6667, 0.0684], ["N", 0.8333, 0.1667, 0.0684], ["Ga", 0.0, 0.5, 0.1098], ["Ga", 0.1667, 0.8333, 0.1098], ["Ga", 0.0, 0.0, 0.1098], ["Ga", 0.1667, 0.3333, 0.1098], ["Ga", 0.3333, 0.6667, 0.1098], ["Ga", 0.3333, 0.1667, 0.1098], ["Ga", 0.5, 0.5, 0.1098], ["Ga", 0.6667, 0.8333, 0.1098], ["Ga", 0.5, 0.0, 0.1098], ["Ga", 0.6667, 0.3333, 0.1098], ["Ga", 0.8333, 0.6667, 0.1098], ["Ga", 0.8333, 0.1667, 0.1098], ["N", 0.1667, 0.6667, 0.1234], ["N", 0.3333, 1.0, 0.1234], ["N", 0.1667, 0.1667, 0.1234], ["N", 0.3333, 0.5, 0.1234], ["N", 0.5, 0.8333, 0.1234], ["N", 0.5, 0.3333, 0.1234], ["N", 0.6667, 0.6667, 0.1234], ["N", 0.8333, 1.0, 0.1234], ["N", 0.6667, 0.1667, 0.1234], ["N", 0.8333, 0.5, 0.1234], ["N", 0.0, 0.8333, 0.1234], ["N", 1.0, 0.3333, 0.1234], ["Ga", 0.1667, 0.6667, 0.1647], ["Ga", 0.3333, 1.0, 0.1647], ["Ga", 0.1667, 0.1667, 0.1647], ["Ga", 0.3333, 0.5, 0.1647], ["Ga", 0.5, 0.8333, 0.1647], ["Ga", 0.5, 0.3333, 0.1647], ["Ga", 0.6667, 0.6667, 0.1647], ["Ga", 0.8333, 1.0, 0.1647], ["Ga", 0.6667, 0.1667, 0.1647], ["Ga", 0.8333, 0.5, 0.1647], ["Ga", 0.0, 0.8333, 0.1647], ["Ga", 1.0, 0.3333, 0.1647], ["N", 0.0, 0.5, 0.1783], ["N", 0.1667, 0.8333, 0.1783], ["N", 0.0, 0.0, 0.1783], ["N", 0.1667, 0.3333, 0.1783], ["N", 0.3333, 0.6667, 0.1783], ["N", 0.3333, 0.1667, 0.1783], ["N", 0.5, 0.5, 0.1783], ["N", 0.6667, 0.8333, 0.1783], ["N", 0.5, 0.0, 0.1783], ["N", 0.6667, 0.3333, 0.1783], ["N", 0.8333, 0.6667, 0.1783], ["N", 0.8333, 0.1667, 0.1783], ["Ga", 0.0, 0.5, 0.2196], ["Ga", 0.1667, 0.8333, 0.2196], ["Ga", 0.0, 0.0, 0.2196], ["Ga", 0.1667, 0.3333, 0.2196], ["Ga", 0.3333, 0.6667, 0.2196], ["Ga", 0.3333, 0.1667, 0.2196], ["Ga", 0.5, 0.5, 0.2196], ["Ga", 0.6667, 0.8333, 0.2196], ["Ga", 0.5, 0.0, 0.2196], ["Ga", 0.6667, 0.3333, 0.2196], ["Ga", 0.8333, 0.6667, 0.2196], ["Ga", 0.8333, 0.1667, 0.2196], ["N", 0.1667, 0.6667, 0.2332], ["N", 0.3333, 1.0, 0.2332], ["N", 0.1667, 0.1667, 0.2332], ["N", 0.3333, 0.5, 0.2332], ["N", 0.5, 0.8333, 0.2332], ["N", 0.5, 0.3333, 0.2332], ["N", 0.6667, 0.6667, 0.2332], ["N", 0.8333, 1.0, 0.2332], ["N", 0.6667, 0.1667, 0.2332], ["N", 0.8333, 0.5, 0.2332], ["N", 0.0, 0.8333, 0.2332], ["N", 1.0, 0.3333, 0.2332], ["H", 0.3333, 1.0, 0.2547], ["H", 0.1667, 0.1667, 0.2547], ["H", 0.3333, 0.5, 0.2547], ["H", 0.5, 0.8333, 0.2547], ["H", 0.6667, 0.6667, 0.2547], ["H", 0.6667, 0.1667, 0.2547], ["H", 0.8333, 0.5, 0.2547], ["H", 0.0, 0.8333, 0.2547], ["H", 1.0, 0.3333, 0.2547], ["Si", 0.7513, 0.5327, 0.8037], ["O", 0.7027, 0.0849, 0.7227], ["Si", 0.4345, 0.0257, 0.8805], ["N", 0.4904, 0.0621, 0.8068], ["O", 0.136, 0.9825, 0.6808], ["O", 0.7384, 0.007, 0.6737], ["Si", 0.2386, 0.0268, 0.7085], ["Si", 0.9339, 0.2128, 0.9102], ["O", 0.6817, 0.2334, 0.7687], ["N", 0.4986, 0.9799, 0.9564], ["O", 0.0162, 0.9778, 0.9606], ["N", 0.6955, 0.3446, 0.6332], ["O", 0.147, 0.7062, 0.7678], ["O", 0.5647, 0.0268, 0.8643], ["O", 0.6413, 0.3373, 0.7192], ["Sc", 0.3431, 0.983, 0.9372], ["O", 0.9942, 0.9396, 0.8513], ["O", 0.7728, 0.0591, 0.7868], ["Si", 0.8325, 0.3256, 0.6444], ["O", 0.1572, 0.4628, 0.7993], ["O", 0.9989, 0.2463, 0.8782], ["Sc", 0.5907, 0.7022, 0.719], ["O", 0.8887, 0.4175, 0.7296], ["O", 0.3, 0.6327, 0.6324], ["O", 0.4278, 0.6405, 0.8894], ["N", 0.6434, 0.5986, 0.8028], ["N", 0.2084, 0.0477, 0.8096], ["Sc", 0.5048, 0.6871, 0.6539], ["Si", 0.2766, 0.4421, 0.814], ["Si", 0.8076, 0.2966, 0.9482], ["O", 0.8666, 0.0414, 0.9131], ["Sc", 0.5241, 0.4649, 0.7715], ["O", 0.1652, 0.4954, 0.6777], ["N", 0.3161, 0.1474, 0.6356], ["Si", 0.0015, 0.8238, 0.9494], ["Si", 0.5643, 0.2245, 0.7925], ["O", 0.5343, 0.4829, 0.9631], ["O", 0.1808, 0.3629, 0.6315], ["Si", 0.1571, 0.9959, 0.6454], ["O", 0.801, 0.162, 0.9659], ["O", 0.6818, 0.3243, 0.9594], ["O", 0.3966, 0.1047, 0.6959], ["Sc", 0.1483, 0.1519, 0.936], ["Si", 0.5799, 0.6697, 0.8263], ["O", 0.2118, 0.8176, 0.8216], ["N", 0.5307, 0.0181, 0.6356], ["O", 0.5568, 0.4993, 0.9086], ["O", 0.2251, 0.4714, 0.7304], ["N", 0.6668, 0.858, 0.6309], ["O", 0.2853, 0.3203, 0.691], ["O", 0.7489, 0.5012, 0.7682], ["O", 0.4228, 0.6666, 0.695], ["N", 0.8531, 0.6866, 0.9605], ["Sc", 0.6758, 0.9941, 0.9398], ["O", 0.3339, 0.8725, 0.8954], ["O", 0.9267, 0.4244, 0.7824], ["O", 0.1156, 0.5103, 0.8544], ["O", 0.4602, 0.1374, 0.9053], ["Si", 0.2554, 0.5795, 0.7055], ["N", 0.9938, 0.4565, 0.6328], ["O", 0.8143, 0.6919, 0.6313], ["Sc", 0.5153, 0.3286, 0.9358], ["O", 0.6575, 0.3628, 0.8133], ["Si", 0.0478, 0.3427, 0.8509], ["Si", 0.8071, 0.1404, 0.6964], ["Si", 0.7472, 0.8937, 0.7874], ["O", 0.8265, 0.5317, 0.684], ["O", 0.4601, 0.2537, 0.7724], ["Sc", 0.1791, 0.1153, 0.8555], ["O", 0.1654, 0.8629, 0.6327], ["Si", 0.7867, 0.3954, 0.7023], ["N", 0.3341, 0.1725, 0.9539], ["O", 0.1412, 0.1013, 0.8952], ["N", 0.0751, 0.292, 0.9327], ["N", 0.6448, 0.8424, 0.8178], ["O", 0.1897, 0.8995, 0.7303], ["N", 0.8009, 0.2442, 0.9152], ["O", 0.9605, 0.4364, 0.959], ["O", 0.4077, 0.8805, 0.7481], ["O", 0.9109, 0.6319, 0.8143], ["O", 0.3398, 0.0482, 0.8548], ["Sc", 0.3344, 0.3325, 0.6524], ["O", 0.0818, 0.209, 0.7649], ["Sc", 0.6738, 0.6629, 0.944], ["Si", 0.2423, 0.793, 0.7414], ["O", 0.9617, 0.1734, 0.7025], ["Sc", 0.8352, 0.8596, 0.6535], ["Sc", 0.4542, 0.313, 0.7108], ["O", 0.6175, 0.6312, 0.8569], ["Sc", 0.1386, 0.2704, 0.7218], ["N", 0.0133, 0.0004, 0.6339], ["Sc", 0.6593, 0.0348, 0.8292], ["Sc", 0.6954, 0.5233, 0.6555], ["Sc", 0.9166, 0.9128, 0.8924], ["Sc", 0.9672, 0.2658, 0.7878], ["O", 0.8908, 0.8896, 0.7891], ["O", 0.5179, 0.3582, 0.6709], ["O", 0.6705, 0.7054, 0.6801], ["O", 0.1518, 0.8374, 0.9601], ["Si", 0.1544, 0.4897, 0.6439], ["O", 0.7049, 0.7625, 0.9039], ["O", 0.6644, 0.8277, 0.9609], ["Si", 0.6749, 0.01, 0.6422], ["N", 0.7974, 0.2759, 0.6796], ["O", 0.2149, 0.6954, 0.7138], ["Si", 0.8079, 0.3952, 0.7593], ["Si", 0.1169, 0.4545, 0.9439], ["Sc", 0.6024, 0.0051, 0.7564], ["Sc", 0.2603, 0.6569, 0.8865], ["O", 0.187, 0.3203, 0.8391], ["O", 0.8141, 0.1689, 0.63], ["Sc", 0.2339, 0.1692, 0.7755], ["O", 0.4064, 0.5875, 0.8247], ["N", 0.2276, 0.5013, 0.9709], ["Si", 0.3183, 0.988, 0.8207], ["O", 0.9184, 0.2512, 0.8289], ["O", 0.2434, 0.1491, 0.7305], ["O", 0.0047, 0.8345, 0.9153], ["O", 0.3355, 0.3739, 0.7915], ["O", 0.155, 0.5682, 0.919], ["Sc", 0.5012, 0.1686, 0.6565], ["Si", 0.5672, 0.6276, 0.8894], ["Sc", 0.0127, 0.8598, 0.8149], ["O", 0.5201, 0.5122, 0.732], ["O", 0.4956, 0.5227, 0.6328], ["O", 0.6595, 0.8345, 0.7567], ["Sc", 0.0945, 0.6118, 0.8035]]}, "structure_after_r2scan": {"lattice_angstrom": [[9.567, 5.524, 0.0], [-9.567, 5.524, 0.0], [0.0, 0.0, 47.3]], "sites_fractional": [["Ga", 0.9949, 0.4996, 0.5935], ["Ga", 0.1646, 0.837, 0.5946], ["Ga", 0.0004, 0.0025, 0.5949], ["Ga", 0.1646, 0.3342, 0.5916], ["Ga", 0.3276, 0.6664, 0.5925], ["Ga", 0.3306, 0.1638, 0.5948], ["Ga", 0.4993, 0.5058, 0.5926], ["Ga", 0.6645, 0.8351, 0.5914], ["Ga", 0.499, 0.0019, 0.5955], ["Ga", 0.6687, 0.336, 0.5938], ["Ga", 0.8342, 0.6743, 0.5928], ["Ga", 0.8325, 0.1687, 0.5893], ["N", 0.162, 0.6681, 0.5807], ["N", 0.3343, 0.001, 0.5802], ["N", 0.1673, 0.1692, 0.5799], ["N", 0.3318, 0.5021, 0.5791], ["N", 0.4941, 0.833, 0.5798], ["N", 0.4984, 0.3354, 0.5813], ["N", 0.6647, 0.6687, 0.5789], ["N", 0.8347, 0.0021, 0.5791], ["N", 0.6642, 0.1679, 0.5787], ["N", 0.8332, 0.5055, 0.5797], ["N", 0.0003, 0.8369, 0.5792], ["N", 0.9997, 0.3351, 0.5784], ["Ga", 0.1657, 0.6674, 0.5388], ["Ga", 0.3339, 0.0001, 0.539], ["Ga", 0.1667, 0.1664, 0.5386], ["Ga", 0.3335, 0.5005, 0.5379], ["Ga", 0.4988, 0.8339, 0.5385], ["Ga", 0.4995, 0.333, 0.5391], ["Ga", 0.6667, 0.6668, 0.5379], ["Ga", 0.8346, 0.0001, 0.538], ["Ga", 0.6651, 0.1664, 0.538], ["Ga", 0.8334, 0.5009, 0.5385], ["Ga", 0.0003, 0.8339, 0.5385], ["Ga", 0.0004, 0.334, 0.5375], ["N", 0.0, 0.5, 0.5247], ["N", 0.1667, 0.8333, 0.5247], ["N", 0.0, 0.0, 0.5247], ["N", 0.1667, 0.3333, 0.5247], ["N", 0.3333, 0.6667, 0.5247], ["N", 0.3333, 0.1667, 0.5247], ["N", 0.5, 0.5, 0.5247], ["N", 0.6667, 0.8333, 0.5247], ["N", 0.5, 0.0, 0.5247], ["N", 0.6667, 0.3333, 0.5247], ["N", 0.8333, 0.6667, 0.5247], ["N", 0.8333, 0.1667, 0.5247], ["Ga", 0.0, 0.5, 0.4834], ["Ga", 0.1667, 0.8333, 0.4834], ["Ga", 0.0, 0.0, 0.4834], ["Ga", 0.1667, 0.3333, 0.4834], ["Ga", 0.3333, 0.6667, 0.4834], ["Ga", 0.3333, 0.1667, 0.4834], ["Ga", 0.5, 0.5, 0.4834], ["Ga", 0.6667, 0.8333, 0.4834], ["Ga", 0.5, 0.0, 0.4834], ["Ga", 0.6667, 0.3333, 0.4834], ["Ga", 0.8333, 0.6667, 0.4834], ["Ga", 0.8333, 0.1667, 0.4834], ["N", 0.1667, 0.6667, 0.4698], ["N", 0.3333, 1.0, 0.4698], ["N", 0.1667, 0.1667, 0.4698], ["N", 0.3333, 0.5, 0.4698], ["N", 0.5, 0.8333, 0.4698], ["N", 0.5, 0.3333, 0.4698], ["N", 0.6667, 0.6667, 0.4698], ["N", 0.8333, 1.0, 0.4698], ["N", 0.6667, 0.1667, 0.4698], ["N", 0.8333, 0.5, 0.4698], ["N", 0.0, 0.8333, 0.4698], ["N", 1.0, 0.3333, 0.4698], ["Ga", 0.1667, 0.6667, 0.4285], ["Ga", 0.3333, 1.0, 0.4285], ["Ga", 0.1667, 0.1667, 0.4285], ["Ga", 0.3333, 0.5, 0.4285], ["Ga", 0.5, 0.8333, 0.4285], ["Ga", 0.5, 0.3333, 0.4285], ["Ga", 0.6667, 0.6667, 0.4285], ["Ga", 0.8333, 1.0, 0.4285], ["Ga", 0.6667, 0.1667, 0.4285], ["Ga", 0.8333, 0.5, 0.4285], ["Ga", 0.0, 0.8333, 0.4285], ["Ga", 1.0, 0.3333, 0.4285], ["N", 0.0, 0.5, 0.4149], ["N", 0.1667, 0.8333, 0.4149], ["N", 0.0, 0.0, 0.4149], ["N", 0.1667, 0.3333, 0.4149], ["N", 0.3333, 0.6667, 0.4149], ["N", 0.3333, 0.1667, 0.4149], ["N", 0.5, 0.5, 0.4149], ["N", 0.6667, 0.8333, 0.4149], ["N", 0.5, 0.0, 0.4149], ["N", 0.6667, 0.3333, 0.4149], ["N", 0.8333, 0.6667, 0.4149], ["N", 0.8333, 0.1667, 0.4149], ["Ga", 0.0, 0.5, 0.3736], ["Ga", 0.1667, 0.8333, 0.3736], ["Ga", 0.0, 0.0, 0.3736], ["Ga", 0.1667, 0.3333, 0.3736], ["Ga", 0.3333, 0.6667, 0.3736], ["Ga", 0.3333, 0.1667, 0.3736], ["Ga", 0.5, 0.5, 0.3736], ["Ga", 0.6667, 0.8333, 0.3736], ["Ga", 0.5, 0.0, 0.3736], ["Ga", 0.6667, 0.3333, 0.3736], ["Ga", 0.8333, 0.6667, 0.3736], ["Ga", 0.8333, 0.1667, 0.3736], ["N", 0.1667, 0.6667, 0.36], ["N", 0.3333, 1.0, 0.36], ["N", 0.1667, 0.1667, 0.36], ["N", 0.3333, 0.5, 0.36], ["N", 0.5, 0.8333, 0.36], ["N", 0.5, 0.3333, 0.36], ["N", 0.6667, 0.6667, 0.36], ["N", 0.8333, 1.0, 0.36], ["N", 0.6667, 0.1667, 0.36], ["N", 0.8333, 0.5, 0.36], ["N", 0.0, 0.8333, 0.36], ["N", 1.0, 0.3333, 0.36], ["H", 0.3333, 1.0, 0.3385], ["H", 0.1667, 0.1667, 0.3385], ["H", 0.3333, 0.5, 0.3385], ["H", 0.5, 0.8333, 0.3385], ["H", 0.6667, 0.6667, 0.3385], ["H", 0.6667, 0.1667, 0.3385], ["H", 0.8333, 0.5, 0.3385], ["H", 0.0, 0.8333, 0.3385], ["H", 1.0, 0.3333, 0.3385], ["Ga", 0.001, 0.4952, 0.9997], ["Ga", 0.1684, 0.8337, 0.001], ["Ga", 0.0026, 0.0007, 0.001], ["Ga", 0.1788, 0.3557, 0.9997], ["Ga", 0.3255, 0.6476, 0.9989], ["Ga", 0.3335, 0.1678, 0.9951], ["Ga", 0.5058, 0.4955, 0.0014], ["Ga", 0.6638, 0.8294, 0.0004], ["Ga", 0.4987, 0.9941, 0.9966], ["Ga", 0.6668, 0.3286, 0.0009], ["Ga", 0.838, 0.6673, 0.9998], ["Ga", 0.832, 0.1638, 0.0047], ["N", 0.1647, 0.6649, 0.0129], ["N", 0.3348, 0.0022, 0.0118], ["N", 0.1695, 0.1754, 0.0108], ["N", 0.3486, 0.5007, 0.017], ["N", 0.4929, 0.8244, 0.0121], ["N", 0.5, 0.3254, 0.0132], ["N", 0.6711, 0.6666, 0.0137], ["N", 0.8333, 0.9957, 0.0138], ["N", 0.6613, 0.1608, 0.0146], ["N", 0.8347, 0.4972, 0.0129], ["N", 0.0037, 0.8354, 0.0146], ["N", 0.001, 0.3321, 0.0146], ["Ga", 0.1666, 0.6667, 0.0546], ["Ga", 0.3345, 0.0016, 0.0536], ["Ga", 0.1686, 0.1693, 0.0535], ["Ga", 0.3355, 0.5005, 0.0563], ["Ga", 0.4982, 0.832, 0.0538], ["Ga", 0.4991, 0.3316, 0.0545], ["Ga", 0.6669, 0.6665, 0.0548], ["Ga", 0.8333, 0.9984, 0.0553], ["Ga", 0.6641, 0.1655, 0.0552], ["Ga", 0.8336, 0.4998, 0.0545], ["Ga", 0.0004, 0.8333, 0.0552], ["Ga", 0.0011, 0.334, 0.0554], ["N", 0.0, 0.5, 0.0684], ["N", 0.1667, 0.8333, 0.0684], ["N", 0.0, 0.0, 0.0684], ["N", 0.1667, 0.3333, 0.0684], ["N", 0.3333, 0.6667, 0.0684], ["N", 0.3333, 0.1667, 0.0684], ["N", 0.5, 0.5, 0.0684], ["N", 0.6667, 0.8333, 0.0684], ["N", 0.5, 0.0, 0.0684], ["N", 0.6667, 0.3333, 0.0684], ["N", 0.8333, 0.6667, 0.0684], ["N", 0.8333, 0.1667, 0.0684], ["Ga", 0.0, 0.5, 0.1098], ["Ga", 0.1667, 0.8333, 0.1098], ["Ga", 0.0, 0.0, 0.1098], ["Ga", 0.1667, 0.3333, 0.1098], ["Ga", 0.3333, 0.6667, 0.1098], ["Ga", 0.3333, 0.1667, 0.1098], ["Ga", 0.5, 0.5, 0.1098], ["Ga", 0.6667, 0.8333, 0.1098], ["Ga", 0.5, 0.0, 0.1098], ["Ga", 0.6667, 0.3333, 0.1098], ["Ga", 0.8333, 0.6667, 0.1098], ["Ga", 0.8333, 0.1667, 0.1098], ["N", 0.1667, 0.6667, 0.1234], ["N", 0.3333, 1.0, 0.1234], ["N", 0.1667, 0.1667, 0.1234], ["N", 0.3333, 0.5, 0.1234], ["N", 0.5, 0.8333, 0.1234], ["N", 0.5, 0.3333, 0.1234], ["N", 0.6667, 0.6667, 0.1234], ["N", 0.8333, 1.0, 0.1234], ["N", 0.6667, 0.1667, 0.1234], ["N", 0.8333, 0.5, 0.1234], ["N", 0.0, 0.8333, 0.1234], ["N", 1.0, 0.3333, 0.1234], ["Ga", 0.1667, 0.6667, 0.1647], ["Ga", 0.3333, 1.0, 0.1647], ["Ga", 0.1667, 0.1667, 0.1647], ["Ga", 0.3333, 0.5, 0.1647], ["Ga", 0.5, 0.8333, 0.1647], ["Ga", 0.5, 0.3333, 0.1647], ["Ga", 0.6667, 0.6667, 0.1647], ["Ga", 0.8333, 1.0, 0.1647], ["Ga", 0.6667, 0.1667, 0.1647], ["Ga", 0.8333, 0.5, 0.1647], ["Ga", 0.0, 0.8333, 0.1647], ["Ga", 1.0, 0.3333, 0.1647], ["N", 0.0, 0.5, 0.1783], ["N", 0.1667, 0.8333, 0.1783], ["N", 0.0, 0.0, 0.1783], ["N", 0.1667, 0.3333, 0.1783], ["N", 0.3333, 0.6667, 0.1783], ["N", 0.3333, 0.1667, 0.1783], ["N", 0.5, 0.5, 0.1783], ["N", 0.6667, 0.8333, 0.1783], ["N", 0.5, 0.0, 0.1783], ["N", 0.6667, 0.3333, 0.1783], ["N", 0.8333, 0.6667, 0.1783], ["N", 0.8333, 0.1667, 0.1783], ["Ga", 0.0, 0.5, 0.2196], ["Ga", 0.1667, 0.8333, 0.2196], ["Ga", 0.0, 0.0, 0.2196], ["Ga", 0.1667, 0.3333, 0.2196], ["Ga", 0.3333, 0.6667, 0.2196], ["Ga", 0.3333, 0.1667, 0.2196], ["Ga", 0.5, 0.5, 0.2196], ["Ga", 0.6667, 0.8333, 0.2196], ["Ga", 0.5, 0.0, 0.2196], ["Ga", 0.6667, 0.3333, 0.2196], ["Ga", 0.8333, 0.6667, 0.2196], ["Ga", 0.8333, 0.1667, 0.2196], ["N", 0.1667, 0.6667, 0.2332], ["N", 0.3333, 1.0, 0.2332], ["N", 0.1667, 0.1667, 0.2332], ["N", 0.3333, 0.5, 0.2332], ["N", 0.5, 0.8333, 0.2332], ["N", 0.5, 0.3333, 0.2332], ["N", 0.6667, 0.6667, 0.2332], ["N", 0.8333, 1.0, 0.2332], ["N", 0.6667, 0.1667, 0.2332], ["N", 0.8333, 0.5, 0.2332], ["N", 0.0, 0.8333, 0.2332], ["N", 1.0, 0.3333, 0.2332], ["H", 0.3333, 1.0, 0.2547], ["H", 0.1667, 0.1667, 0.2547], ["H", 0.3333, 0.5, 0.2547], ["H", 0.5, 0.8333, 0.2547], ["H", 0.6667, 0.6667, 0.2547], ["H", 0.6667, 0.1667, 0.2547], ["H", 0.8333, 0.5, 0.2547], ["H", 0.0, 0.8333, 0.2547], ["H", 1.0, 0.3333, 0.2547], ["Si", 0.7571, 0.5311, 0.8044], ["O", 0.7036, 0.0866, 0.7233], ["Si", 0.4408, 0.0265, 0.8804], ["N", 0.4984, 0.0601, 0.8069], ["O", 0.1403, 0.9829, 0.6812], ["O", 0.7337, 0.0064, 0.6741], ["Si", 0.2445, 0.0279, 0.7085], ["Si", 0.9362, 0.2143, 0.9102], ["O", 0.6887, 0.2336, 0.7691], ["N", 0.5003, 0.982, 0.9567], ["O", 0.0195, 0.9821, 0.9615], ["N", 0.6946, 0.3441, 0.6335], ["O", 0.1487, 0.7111, 0.7692], ["O", 0.5714, 0.0267, 0.8645], ["O", 0.6406, 0.3383, 0.7194], ["Sc", 0.3449, 0.9843, 0.937], ["O", 0.0005, 0.9391, 0.8507], ["O", 0.7768, 0.058, 0.7868], ["Si", 0.8317, 0.3255, 0.6448], ["O", 0.1633, 0.46, 0.7989], ["O", 0.0036, 0.2578, 0.8787], ["Sc", 0.5875, 0.7011, 0.7194], ["O", 0.8894, 0.4181, 0.7296], ["O", 0.2986, 0.6329, 0.6329], ["O", 0.4331, 0.6448, 0.8888], ["N", 0.6491, 0.5968, 0.8032], ["N", 0.2143, 0.0391, 0.809], ["Sc", 0.5019, 0.6881, 0.6542], ["Si", 0.2829, 0.4408, 0.8138], ["Si", 0.8083, 0.296, 0.9483], ["O", 0.8741, 0.0435, 0.9125], ["Sc", 0.5306, 0.4621, 0.7718], ["O", 0.1618, 0.494, 0.6779], ["N", 0.3153, 0.1467, 0.6358], ["Si", 0.0049, 0.8295, 0.9498], ["Si", 0.5707, 0.223, 0.7928], ["O", 0.538, 0.4855, 0.9631], ["O", 0.1791, 0.3631, 0.6317], ["Si", 0.1571, 0.995, 0.6457], ["O", 0.8011, 0.1618, 0.9664], ["O", 0.6832, 0.3251, 0.9596], ["O", 0.4018, 0.1062, 0.6958], ["Sc", 0.1468, 0.1489, 0.9349], ["Si", 0.5853, 0.6695, 0.8261], ["O", 0.2275, 0.8125, 0.8235], ["N", 0.5293, 0.0168, 0.6357], ["O", 0.5581, 0.5007, 0.9084], ["O", 0.2211, 0.4675, 0.7306], ["N", 0.6664, 0.8583, 0.6312], ["O", 0.2854, 0.3226, 0.6909], ["O", 0.7549, 0.5005, 0.7689], ["O", 0.4185, 0.6638, 0.6955], ["N", 0.8559, 0.6918, 0.9605], ["Sc", 0.6764, 0.997, 0.9395], ["O", 0.3399, 0.8736, 0.8955], ["O", 0.9336, 0.4241, 0.7827], ["O", 0.1199, 0.5129, 0.8527], ["O", 0.4648, 0.1381, 0.9052], ["Si", 0.2512, 0.5768, 0.7059], ["N", 0.9923, 0.4572, 0.6332], ["O", 0.8122, 0.6919, 0.6314], ["Sc", 0.5176, 0.3301, 0.9357], ["O", 0.6638, 0.3607, 0.8138], ["Si", 0.0538, 0.3446, 0.8503], ["Si", 0.8056, 0.1398, 0.6967], ["Si", 0.7511, 0.8931, 0.7871], ["O", 0.8236, 0.5315, 0.6842], ["O", 0.4656, 0.2506, 0.7729], ["Sc", 0.1878, 0.1142, 0.8545], ["O", 0.1646, 0.8618, 0.633], ["Si", 0.7856, 0.3957, 0.7026], ["N", 0.3346, 0.173, 0.9537], ["O", 0.1468, 0.1081, 0.8937], ["N", 0.0757, 0.2911, 0.9332], ["N", 0.651, 0.8423, 0.8178], ["O", 0.1985, 0.9045, 0.7312], ["N", 0.7987, 0.2375, 0.9158], ["O", 0.9615, 0.4364, 0.9586], ["O", 0.4094, 0.8727, 0.7488], ["O", 0.9167, 0.6297, 0.8151], ["O", 0.347, 0.0482, 0.8546], ["Sc", 0.3329, 0.3328, 0.6522], ["O", 0.0885, 0.2063, 0.7652], ["Sc", 0.6755, 0.666, 0.9439], ["Si", 0.2437, 0.7919, 0.7423], ["O", 0.9588, 0.1688, 0.7032], ["Sc", 0.833, 0.8577, 0.6537], ["Sc", 0.4554, 0.3164, 0.7105], ["O", 0.6229, 0.6325, 0.8569], ["Sc", 0.1387, 0.267, 0.7219], ["N", 0.0126, 0.9994, 0.6346], ["Sc", 0.6663, 0.035, 0.8292], ["Sc", 0.6942, 0.5222, 0.6554], ["Sc", 0.9207, 0.9146, 0.8912], ["Sc", 0.9729, 0.2639, 0.7872], ["O", 0.8951, 0.8901, 0.7887], ["O", 0.5161, 0.3586, 0.6705], ["O", 0.6669, 0.7049, 0.6804], ["O", 0.1546, 0.8416, 0.9606], ["Si", 0.1528, 0.4898, 0.6441], ["O", 0.7091, 0.7644, 0.9038], ["O", 0.6673, 0.8317, 0.9608], ["Si", 0.6742, 0.0103, 0.6423], ["N", 0.7973, 0.2763, 0.6801], ["O", 0.2103, 0.6917, 0.7148], ["Si", 0.8145, 0.3957, 0.7598], ["Si", 0.1196, 0.4554, 0.9436], ["Sc", 0.6037, 0.0041, 0.757], ["Sc", 0.2642, 0.659, 0.8855], ["O", 0.1929, 0.3216, 0.8394], ["O", 0.8133, 0.1687, 0.6304], ["Sc", 0.2405, 0.165, 0.7752], ["O", 0.4118, 0.5872, 0.8244], ["N", 0.2264, 0.5034, 0.9713], ["Si", 0.326, 0.9825, 0.8208], ["O", 0.9256, 0.2484, 0.8285], ["O", 0.2502, 0.1521, 0.7301], ["O", 0.0154, 0.8488, 0.9159], ["O", 0.3423, 0.3693, 0.7923], ["O", 0.158, 0.5667, 0.9181], ["Sc", 0.5001, 0.1684, 0.6563], ["Si", 0.5714, 0.6297, 0.8891], ["Sc", 0.0146, 0.8564, 0.8143], ["O", 0.5189, 0.5118, 0.7326], ["O", 0.4946, 0.5247, 0.6331], ["O", 0.6606, 0.833, 0.7569], ["Sc", 0.1027, 0.6106, 0.8046]]}, "definitions": "The barrier for holes is the channel's valence edge less the insulator's, and that for electrons is the insulator's conduction edge less the channel's. By our own rule, the glass's valence edge passes over one filled level for every 20 anions, which in oxides usually puts it 0.2 to 0.7 eV under the highest, and with nitrogen can put it further. Its conduction edge passes over up to as many empty levels that are spread over fewer than ten atoms.", "run_times": ["r²SCAN and HSE06 on the channel's crystal (4 atoms): 11 s on 16 vCPUs (Intel Xeon).", "melt, quench and vibrations of the glass with PET-MAD, 6 runs (114 atoms): 1,713 to 3,330 s each on 4 vCPUs (AMD EPYC, Intel Xeon).", "r²SCAN relaxation of the glass in the DFT code, 6 runs (114 atoms): 130 to 407 s each on 16 vCPUs (AMD EPYC).", "levels of the glass in the DFT code, once with HSE06 and twice with dielectric-dependent PBE0, 6 runs (114 atoms): 219 to 658 s each on 16 vCPUs (AMD EPYC, Intel Xeon).", "melt and quench of the insulator on the channel with PET-MAD, 10 runs (295 atoms): 896 to 2,031 s each on 16 vCPUs (AMD EPYC, Intel Xeon).", "r²SCAN relaxation of the stack in the DFT code, 10 runs (385 atoms): 502 to 906 s each on 16 vCPUs (Intel Xeon)."]}